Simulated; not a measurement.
{"formula": "CsZnPuSe3", "space_group": "Cmcm", "property": "band gap", "method": {"name": "HSE06, without phonons or spin–orbit coupling", "program": "dft", "known_error": "We have no test on such magnets, and in our tests on four magnetic dioxides of actinides HSE06 missed the measured gap by 0.3 eV on average."}, "notes": ["The least direct gap is taken within one spin.", "Spin–orbit coupling, which is left out, splits a partly filled f shell, and may change this gap markedly.", "Coordinates of k are in the reciprocal axes of the conventional cell.", "The remaining notes are on the crystal's structure and ground state.", "A partly filled 5f shell has several states in r²SCAN, and a calculation can end in one that is up to 0.1 eV per atom above the lowest, with another gap and another ranking of the magnetic orders.", "r²SCAN puts the filled 5f levels of plutonium too high and the empty ones too low, so the real gap may be much wider than r²SCAN's.", "r²SCAN+rVV10 can choose the wrong magnetic order, or give one to a crystal that really has none."], "caution": "The crystal's structure or ground state is in some doubt; see the notes after the results.", "values": {"band_gap_eV": 2.08, "gap_type": "indirect", "valence_top_at": "Γ", "conduction_bottom_at": "zone-boundary point k = (0.5, 0.5, 0)", "least_direct_gap_eV": 2.26, "least_direct_gap_at": "zone-boundary point k = (0, 1, 0)", "band_gap_with_spin_orbit_eV": null}, "structure": {"cell": {"a": 4.203, "b": 15.701, "c": 11.191}, "sites": [["Cs", "4c", 0, 0.2595, 0.25], ["Zn", "4c", 0, 0.541, 0.25], ["Pu", "4a", 0, 0, 0], ["Se", "4c", 0, 0.9461, 0.25], ["Se", "8f", 0, 0.3793, 0.5642]], "relaxed_in": "r²SCAN+rVV10", "starting_structure": "a calculated one from the Alexandria database"}, "ground_state": {"method": "r²SCAN+rVV10", "program": "dft", "energy_above_hull_meV_per_atom": 0, "band_gap_eV": 0.57, "band_gap_with_spin_orbit_eV": 0.51, "magnetic_order": "ferromagnetic", "kind_of_order_is_decided_in_this_method": false}, "notes_on_the_results": {"notes": ["Both edges belong to the majority spin.", "HSE06 with spin–orbit coupling isn't set up here for magnets. The change that the coupling makes in r²SCAN+rVV10 would leave a gap of 2.02 eV, but what it does to this partly filled shell there needn't hold in HSE06.", "The remaining notes are on the crystal's structure and ground state.", "The ground state's moments on plutonium are the spins alone, without the orbital moments that spin–orbit coupling brings. The real moments on plutonium, and their order, may be quite different, or they may vanish.", "The magnetic order is undecided, since the lowest states are too close to rank with confidence."]}, "run_times": {"this_property": ["HSE06 single point with band energies, 2 runs (12 atoms, 24 k-points, bands at 3 k-points, spin-polarised): 6.0 to 15 min each on 16 vCPUs (Intel Xeon).", "PBEsol+U single point, 2 runs (12 atoms, 10 k-points, spin-polarised): 11 to 18 s each on 4 vCPUs (AMD EPYC).", "PBEsol+U search for the lowest filling of the orbitals (12 atoms, 10 k-points, spin-polarised, light settings): 64 s on 4 vCPUs (AMD EPYC).", "Together these used 5.7 vCPU-hours."]}}